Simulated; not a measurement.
{"formula": "GdRuO4", "space_group": "P-1", "property": "relaxed structure and formation energy", "method": {"name": "r²SCAN", "program": "dft", "known_error": "On oxides and halides in our tests, it missed measured formation enthalpies by 0.07 eV per atom and volumes by 1% on average."}, "notes": ["A learned potential took the relaxation's first steps, and DFT finished it. No distortion of lower symmetry was looked for, except any that an order of spins or orbitals brings, so the crystal may be unstable against one.", "The hull is built from a list of measured and predicted phases of these elements, in the same method. Most of those were relaxed by a learned potential and then loosely by DFT, which in a few left the potential's cell as it was.", "In our tests the cohesive energies of 22 transition metals missed by 0.4 eV per atom on average, and a compound carries its elements' errors in proportion.", "A label such as Gd1 counts that element's sites, in the structure's order.", "The formation energy is relative to ferromagnetic hcp Gd, hcp Ru and O₂ molecules.", "The calculation leaves out spin–orbit coupling, which is strong on Ru, and can change or remove the moments, and with them the order and any gap.", "r²SCAN can choose the wrong magnetic order, or give one to a crystal that really has none."], "caution": "Some of these results are doubtful; see the notes after them.", "values": {"formation_energy_eV_per_atom": -2.25, "energy_above_hull_meV_per_atom": 0, "cohesive_energy_eV_per_atom": 5.86, "band_gap_eV": 0.76, "gap_is_direct": false, "least_direct_gap_eV": 0.8, "density_g_per_cm3": 7.27, "volume_Å3_per_atom": 12.26, "magnetic_order": "ferrimagnetic", "kind_of_order_is_decided_in_this_method": false, "net_moment_μB_per_formula_unit": 3.5, "dimensions_of_bonding": 3, "is_polar": false, "nearest_neighbours_Å": {"Ru–O": 1.87, "Gd–O": 2.23}, "neighbours": {"Gd1": "7 O at 2.23 to 2.50 Å [2 more O at 3.29 to 3.34 Å]", "Gd2": "8 O at 2.28 to 2.73 Å [1 more O at 3.45 Å]", "Ru1 and Ru2": "6 O at 1.87 to 2.00 Å [RuO₆ octahedron, angles 79 to 99°]", "O1, O2 and O8": "1 Ru at 1.92 to 2.00 Å and 3 Gd at 2.27 to 2.58 Å", "O3 and O6": "2 Ru at 1.90 to 1.99 Å (136 to 138° apart) and 1 Gd at 2.46 to 2.73 Å", "O4 and O5": "2 Ru at 1.92 to 1.97 Å (145 to 147° apart) and 1 Gd at 2.31 to 2.36 Å", "O7": "1 Ru at 1.87 Å and 2 Gd at 2.23 and 2.35 Å"}, "shortest_distances_of_other_pairs_Å": {"Gd–Ru": 3.36, "Ru–Ru": 3.63, "Gd–Gd": 3.74}, "lowest_mixture_of_other_formulas": [{"formula": "Gd5Ru2O12", "space_group": "C2/m", "share_of_atoms": 0.633, "formation_energy_eV_per_atom": -2.926, "structure_is_by_analogy": true}, {"formula": "Ru2O5", "space_group": "C2/c", "share_of_atoms": 0.35, "formation_energy_eV_per_atom": -1.031, "structure_is_from": "Alexandria"}, {"formula": "O2", "space_group": "C2/m", "share_of_atoms": 0.017, "formation_energy_eV_per_atom": -0.028, "structure_is_from": "the Materials Project"}], "energy_above_that_mixture_meV_per_atom": -35}, "structure": {"cell": {"a": 5.373, "b": 7.443, "c": 7.484, "alpha": 79.84, "beta": 87.46, "gamma": 89.53}, "sites": [["Gd", "2i", 0.2023, 0.4013, 0.3244], ["Gd", "2i", 0.2665, 0.8955, 0.3616], ["Ru", "2i", 0.2398, 0.2979, 0.834], ["Ru", "2i", 0.2814, 0.8019, 0.836], ["O", "2i", 0.0233, 0.8758, 0.67], ["O", "2i", 0.0424, 0.3268, 0.6136], ["O", "2i", 0.0871, 0.799, 0.0556], ["O", "2i", 0.1577, 0.5535, 0.8343], ["O", "2i", 0.3694, 0.0532, 0.8273], ["O", "2i", 0.3998, 0.2929, 0.0608], ["O", "2i", 0.4733, 0.629, 0.3094], ["O", "2i", 0.4989, 0.1772, 0.3889]], "relaxed_in": "r²SCAN", "before_relaxation": {"source": "a guess, made by putting other elements into another crystal's structure, and relaxing or resizing it with learned potentials", "space_group": "P2_1/c", "cell": {"a": 7.537, "b": 5.351, "c": 7.439, "beta": 99.97}, "sites": [["Gd", "4e", 0.1575, 0.2159, 0.396], ["Ru", "4e", 0.3373, 0.728, 0.1988], ["O", "4e", 0.1141, 0.5197, 0.1741], ["O", "4e", 0.184, 0.0012, 0.1231], ["O", "4e", 0.3355, 0.6383, 0.9456], ["O", "4e", 0.4398, 0.0994, 0.7987]]}}, "notes_on_the_results": {"notes": ["The crystal's relaxation began in space group P2_1/c with 24 atoms in the primitive cell, and didn't keep that symmetry.", "Another structure of this formula, one built by analogy with a form of SmRuO₄, in space group P2_1/c, lies 1 meV per atom above the crystal, which counts as a tie, and has nearly the same volume.", "The magnetic order is undecided, since the lowest states are too close to rank with confidence.", "The magnetic order is in doubt, since the runs that ranked the orders may have filled the orbitals differently.", "The band gap runs from the top of the valence bands at Γ in the majority spin to the bottom of the conduction bands at the zone-boundary point k = (0, 0, 0.5) in the other. The least direct gap within one spin lies at Γ. Here k is in the reciprocal axes of the conventional cell.", "Without a U, the gap in r²SCAN of a compound with moments on an open d shell can be several times too narrow."]}, "run_times": {"relaxation_and_ground_state": ["The learned potential PET-OMat, first guess at the structure, which DFT may not use (24 atoms): 14 s on 4 vCPUs (AMD EPYC).", "r²SCAN single point (24 atoms, 32 k-points, spin-polarised): 79 s on 4 vCPUs (AMD EPYC).", "r²SCAN single point, 67 runs (spin-polarised): from 27 s (24 atoms, 90 k-points, light settings) to 18 min (24 atoms, 128 k-points) on 16 vCPUs, summing to 2.4 h.", "r²SCAN single point (48 atoms, 64 k-points, spin-polarised): 7.1 min on 32 vCPUs (Intel Xeon).", "r²SCAN relaxation, 8 runs (spin-polarised): from 2.8 min (24 atoms, 72 k-points, 8 steps) to 28 min (48 atoms, 32 k-points, 21 steps) on 16 vCPUs (AMD EPYC), summing to 71 min.", "r²SCAN relaxation, 3 runs (spin-polarised): from 7.9 min (24 atoms, 72 k-points, 8 steps) to 27 min (24 atoms, 72 k-points, 19 steps) on 32 vCPUs (AMD EPYC), summing to 44 min.", "r²SCAN single point with band energies, 2 runs (24 atoms, 128 k-points, spin-polarised): 3.1 min (bands at 14 k-points) and 4.5 min (bands at 246 k-points) on 16 vCPUs (AMD EPYC).", "Together these used 86 vCPU-hours."]}}